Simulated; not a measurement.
{"formula": "Bi2MnFeO6", "space_group": "P1", "property": "refractive index and optical absorption", "method": {"name": "r²SCAN+U by independent particles, moved to HSE06's gap, without excitons, local fields, phonons or spin–orbit coupling", "program": "dft", "known_error": "We have no test on magnets, and in our tests on 54 other crystals with direct gaps over 1.2 eV, it missed the refractive index measured below the gap by 3% on average."}, "notes": ["In a magnet one shift for all transitions is crude, and those within an ion's own shell, which colour many such crystals, are missing. If p, d or f levels of Bi form a band edge, spin–orbit coupling mixes them, which can brighten a weak or forbidden transition, though not one that parity forbids, and can shrink the spread between polarisations.", "The onsets share the error of HSE06's gap. In our tests on 44 magnetic insulators of 3d metals, HSE06 missed the measured gap, mostly an edge of absorption, by 0.7 eV on average, and was usually too wide.", "The remaining notes are on the crystal's structure and ground state.", "In our tests on oxides, the gap in r²SCAN with a U missed measured ones by 0.5 eV on average, and was about as often too wide as too narrow.", "r²SCAN+U can choose the wrong magnetic order, or give one to a crystal that really has none.", "With a U, an order of the d orbitals can distort a crystal far more than it really does."], "caution": "The crystal's structure or ground state is in some doubt; see the notes after the results.", "values": {"refractive_index_at_long_wavelengths": 2.43, "electronic_permittivity": 5.88, "refractive_index_at_589_nm": 2.55, "refractive_index_at_589_nm_by_polarisation": {"at 64° from b": 2.46, "at 26° from b": 2.57, "at 10° from a": 2.62}, "birefringence_at_long_wavelengths": 0.129, "birefringence_at_589_nm": 0.158, "abbe_number": 14, "onset_of_direct_absorption_at_1_per_μm_eV": 2.93, "onset_above_band_gap_eV": 0.22, "onset_of_direct_absorption_at_10_per_μm_eV": 3.48, "direct_absorption_at_589_nm_per_μm": 0, "efficiency_of_an_ideal_solar_cell_0.5_μm_thick_by_direct_absorption_percent": 4.6}, "structure": {"cell": {"a": 5.423, "b": 5.52, "c": 5.657, "alpha": 118.34, "beta": 117.73, "gamma": 90.63}, "sites": [["Bi", "1a", 0, 0, 0], ["Bi", "1a", 0.4735, 0.4887, 0.9839], ["Mn", "1a", 0.7601, 0.3389, 0.5587], ["Fe", "1a", 0.266, 0.8263, 0.5532], ["O", "1a", 0.0568, 0.1544, 0.561], ["O", "1a", 0.0979, 0.6517, 0.1023], ["O", "1a", 0.4394, 0.1134, 0.0545], ["O", "1a", 0.5261, 0.5977, 0.6461], ["O", "1a", 0.6001, 0.1294, 0.6733], ["O", "1a", 0.9528, 0.641, 0.557]], "relaxed_in": "r²SCAN+U (U = 1.7 eV on Mn and 2.5 eV on Fe)", "starting_structure": "a calculated one from the Alexandria database"}, "ground_state": {"method": "r²SCAN+U", "program": "dft", "energy_above_hull_meV_per_atom": 29, "magnetic_order": "antiferromagnetic", "kind_of_order_is_decided_in_this_method": false}, "notes_on_the_results": {"notes": ["Every transition is moved up by 1.25 eV, which makes the least direct gap 2.86 eV, as in HSE06. The band gap in HSE06 is 2.72 eV, and without phonons nothing is absorbed between the two.", "The transition across r²SCAN+U's least direct gap is weak: its Kane energy 2|p|²/m is 0.02 eV, as a mean over polarisations. The first transition at that point whose mean Kane energy is 1 eV or more lies 2.71 eV higher.", "Some polarisation reaches 1 per μm at 2.90 eV, and at 3.08 eV all of them do, a spread of 0.18 eV. The first polarisation lies at 18° from a and the last at 30° from b, 75° apart. In between, the strongest absorption falls back to 1.8 per μm, at 3.06 eV.", "Up to 10 eV, the mean ε₂, smoothed by 0.1 eV, has peaks of 4.4 at 4.4 eV and 8.4 at 7.8 eV.", "Sunlight (AM1.5G) offers 3.8 mA/cm² above the band gap of 2.72 eV, of which a film 500 nm thick on a mirror, with no reflection at its front, absorbs 2.1 by direct transitions. With only the radiative loss of a perfect absorber with that gap, a film's efficiency would be 4.6%.", "The remaining notes are on the crystal's structure and ground state.", "The crystal's relaxation began in space group R3 with 10 atoms in the primitive cell, and didn't keep that symmetry.", "The magnetic order is in doubt, since the runs that ranked the orders may have filled the orbitals differently."]}, "run_times": {"this_property": ["HSE06 single point with band energies (20 atoms, 32 k-points, bands at 5 k-points, spin-polarised): 51 s on 16 vCPUs (AMD EPYC).", "r²SCAN+U single point with independent-particle optics (20 atoms, 150 k-points, 75-point k-mesh for the optics, 174 bands, k·p interpolation between the k-points, spin-polarised): 2.3 min on 16 vCPUs (AMD EPYC).", "r²SCAN+U single point with independent-particle optics (20 atoms, 150 k-points, 1 k-point for the optics, 48 empty bands, spin-polarised): 2.0 min on 16 vCPUs (AMD EPYC).", "Together these used 82 vCPU-minutes."]}}